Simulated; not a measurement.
{"formula": "Ba2Bi2S5", "space_group": "C2/m", "property": "phonon spectrum", "method": {"name": "harmonic phonons by finite displacements in r²SCAN+rVV10", "program": "The DFT code for the forces and phonopy 4.13 for the interpolation, with our own scripts for the force constants and sums", "known_error": "In our tests of r²SCAN on insulators without moments, the highest optical frequency at Γ, without any longitudinal shift, was typically 1.3% from the measured one (91 crystals) and the entropy at 298 K 1.2% (62), with nine in ten within about 6 and 4%, but one soft polar mode was 30% too low."}, "notes": ["The force constants are from frozen waves at 6 distinct wavevectors, on a superlattice that is at least 10 Å across.", "The LO–TO splitting is from Born charges and ε∞ found by perturbation theory with r²SCAN.", "The optical frequencies at Γ are without the shift of the longitudinal modes.", "The sums over the modes are given whether or not the crystal survives to each temperature, and leave out anharmonicity and thermal expansion.", "An instability between the calculated wavevectors could be missed, as could a weak one to a uniform strain.", "The Debye temperature is that of a Debye spectrum with the same mean frequency, and can lie far from the usual one, which rests on the sound waves.", "The dispersion's lines are in the reciprocal axes of the conventional cell, and run from Γ up to the wave that doubles the primitive cell. A point with * is interpolated, which is least sure for the lowest branches, and can make a real mode imaginary. At ζ = 0 the longitudinal modes have their shift for that direction.", "Wavevectors q are in the reciprocal axes of the conventional cell.", "The vibrations are calculated without spin–orbit coupling, which can shift them with such heavy atoms.", "The remaining notes are on the crystal's structure and ground state.", "Without spin–orbit coupling, the gap in r²SCAN+rVV10 of a compound of Pb, Bi or Po can be far wider than the real one, as it is in PbTe and Bi₂Te₃.", "With spin–orbit coupling a gap in r²SCAN+rVV10 is usually too narrow, so it needn't be nearer the real one than the gap without."], "values": {"has_imaginary_modes": false, "highest_frequency_cm-1": 305, "optical_frequencies_at_gamma_cm-1": [54, 58, 59, 67, 68, 70, 88, 91, 108, 109, 125, 133, 133, 138, 148, 152, 159, 166, 185, 195, 212, 226, 250, 274], "highest_longitudinal_frequency_at_gamma_cm-1": 285, "frequencies_at_zone_boundary_cm-1": {"q = (0, 0, 1/2)": [26, 30, 31, 55, 64, 64, 66, 69, 70, 74, 86, 108, 112, 117, 132, 138, 140, 149, 176, 180, 183, 199, 206, 218, 250, 259, 274], "q = (1/2, 1/2, 1/2)": [32, 33, 53, 53, 60, 66, 68, 82, 93, 103, 107, 120, 120, 125, 131, 134, 150, 159, 162, 198, 216, 221, 229, 232, 241, 300, 303], "q = (1, 0, 0)": [33, 33, 46, 51, 58, 62, 63, 68, 75, 84, 100, 107, 107, 126, 134, 139, 139, 152, 158, 162, 167, 171, 207, 228, 240, 249, 278], "q = (1, 0, 1/2)": [39, 42, 42, 45, 53, 62, 64, 69, 72, 82, 88, 110, 113, 115, 130, 146, 153, 158, 158, 171, 178, 204, 222, 228, 231, 256, 272], "q = (1/2, 1/2, 0)": [40, 48, 52, 56, 71, 74, 76, 97, 98, 100, 106, 115, 119, 120, 134, 134, 140, 146, 158, 179, 207, 222, 225, 234, 256, 302, 303]}, "dispersion_cm-1": {"(ζ, 0, 0)": {"ζ = 0": [0, 0, 0, 56, 58, 59, 67, 68, 70, 88, 91, 109, 110, 125, 133, 133, 138, 152, 158, 166, 185, 195, 204, 226, 251, 260, 284], "ζ = 1/2*": [24, 25, 48, 51, 56, 62, 64, 69, 73, 83, 97, 105, 105, 117, 133, 137, 143, 149, 160, 171, 173, 193, 203, 220, 241, 260, 282], "ζ = 1": [33, 33, 46, 51, 58, 62, 63, 68, 75, 84, 100, 107, 107, 126, 134, 139, 139, 152, 158, 162, 167, 171, 207, 228, 240, 249, 278]}, "(0, ζ, 0)": {"ζ = 0": [0, 0, 0, 54, 58, 59, 67, 68, 70, 88, 108, 109, 125, 125, 133, 133, 138, 148, 159, 166, 181, 195, 212, 226, 251, 274, 285], "ζ = 1/2*": [39, 47, 47, 61, 67, 69, 83, 88, 90, 101, 112, 115, 122, 123, 134, 137, 140, 146, 158, 169, 198, 224, 227, 244, 256, 303, 303], "ζ = 1": [33, 33, 46, 51, 58, 62, 63, 68, 75, 84, 100, 107, 107, 126, 134, 139, 139, 152, 158, 162, 167, 171, 207, 228, 240, 249, 278]}, "(0, 0, ζ)": {"ζ = 0": [0, 0, 0, 58, 59, 60, 67, 68, 70, 88, 91, 109, 125, 126, 133, 135, 138, 152, 158, 166, 185, 195, 209, 226, 251, 258, 278], "ζ = 1/4*": [18, 24, 42, 45, 56, 61, 67, 67, 68, 82, 105, 105, 116, 118, 133, 138, 146, 150, 157, 171, 184, 197, 207, 225, 249, 259, 277], "ζ = 1/2": [26, 30, 31, 55, 64, 64, 66, 69, 70, 74, 86, 108, 112, 117, 132, 138, 140, 149, 176, 180, 183, 199, 206, 218, 250, 259, 274]}}, "density_of_states": {"bin_width_cm-1": 20, "percent_of_modes": [0, 5, 11, 12, 9, 9, 12, 9, 5, 3, 5, 7, 4, 2, 3, 1]}, "mean_frequency_cm-1": 135, "mean_frequency_by_element_cm-1": {"Ba": 82, "Bi": 77, "S": 180}, "debye_temperature_of_the_mean_frequency_K": 260, "widest_gap_cm-1": 0, "zero_point_energy_meV_per_atom": 25.2, "vibrational_free_energy_meV_per_atom": {"50 K": 24, "100 K": 18, "200 K": -7, "298 K": -44, "600 K": -199, "1000 K": -465}, "vibrational_entropy_J_per_K_mol_atoms": {"50 K": 6.7, "100 K": 16.6, "200 K": 31.0, "298 K": 40.3, "600 K": 57.3, "1000 K": 70.0}, "isochoric_heat_capacity_J_per_K_mol_atoms": {"50 K": 10.4, "100 K": 18.0, "200 K": 22.7, "298 K": 23.9, "600 K": 24.7, "1000 K": 24.8}, "isochoric_specific_heat_at_298_K_J_per_g_K": 0.252, "mean_on_site_force_constant_N_per_m": {"Ba": 65, "Bi": 94, "S": 68}, "rms_displacement_along_one_axis_at_298_K_Å": {"Ba": 0.12, "Bi": 0.111, "S": 0.122}, "rms_displacement_along_one_axis_at_0_K_Å": {"Ba": 0.043, "Bi": 0.037, "S": 0.059}, "rms_displacement_by_axis_at_298_K_Å": {"Ba": {"a": 0.114, "b": 0.125, "c": 0.137}, "Bi": {"a": 0.112, "b": 0.1, "c": 0.12}, "S": {"a": 0.115, "b": 0.121, "c": 0.131}}}, "structure": {"cell": {"a": 14.515, "b": 5.364, "c": 8.436, "beta": 125.01}, "sites": [["Ba", "4i", 0.3808, 0, 0.7336], ["Bi", "4i", 0.1113, 0, 0.8082], ["S", "2a", 0, 0, 0], ["S", "4i", 0.122, 0, 0.492], ["S", "4i", 0.3553, 0, 0.0918]], "relaxed_in": "r²SCAN+rVV10", "starting_structure": "a calculated one from the Alexandria database"}, "ground_state": {"method": "r²SCAN+rVV10", "program": "dft", "energy_above_hull_meV_per_atom": 90, "magnetic_order": "none"}, "notes_on_the_results": {"notes": ["The zone's boundary is listed only where a wave doubles the cell. The softest mode there has 70% of its kinetic energy on Bi and 25% on Ba, and moves the atoms mostly along a. Bi moves furthest.", "The spectrum has no gap wider than 6 cm⁻¹."]}, "run_times": {"this_property": ["r²SCAN+rVV10 single point (9 atoms, 128 k-points): 16 s on 4 vCPUs (AMD EPYC).", "r²SCAN+rVV10 single point, 85 runs: from 8 s (9 atoms, 128 k-points) to 26 s (18 atoms, 64 k-points) on 16 vCPUs (AMD EPYC), summing to 24 min.", "r²SCAN DFPT permittivity and Born charges with their ground state (9 atoms, 72 k-points, 486-point k-mesh for the density and further k-points of its own for the field's response): 92 s on 16 vCPUs (AMD EPYC).", "phonopy, phonon spectrum and thermal properties from given force constants (9 atoms): 3 s on 4 vCPUs (AMD EPYC).", "phonopy, phonon density of states from given force constants (9 atoms): 3 s on 4 vCPUs (AMD EPYC).", "phonopy, phonon dispersion from given force constants (9 atoms): 2 s on 4 vCPUs (AMD EPYC).", "Together these used 6.8 vCPU-hours."]}}